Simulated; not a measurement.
{"formula": "AuAsTe", "space_group": "Pca2_1", "property": "Seebeck coefficient against doping and temperature", "of": {"carriers": "electrons"}, "method": {"name": "Boltzmann equation at a constant relaxation time, on r²SCAN's bands with spin–orbit coupling and without rVV10", "program": "The DFT code and BoltzTraP2 26.3.1", "known_error": "In our tests on 18 doped crystals with gaps under 1 eV in r²SCAN, it missed 76 measured coefficients by 24 μV/K in the median, and nine in ten by under 100. Our checks add no k-points between the lines that a note describes, so a value can occasionally be off by several times what they show, above all where many bands cross near an edge, as in a supercell."}, "notes": ["The undoped values hang on the gap, and the coefficient above all on the assumption that electrons and holes have the same relaxation time. At 300 K they hold only for a perfect crystal, since a real one's defects can outnumber so few carriers.", "Each mass is that of one parabolic band with as many electrons and the same conductivity or Seebeck coefficient. Those are of the electrons alone, and count the undoped crystal's own among them.", "The values without an axis are for grains of all orientations side by side.", "While one sign of carrier conducts, the coefficient depends on how the relaxation time changes with energy, and not on its length. The second set of values has scattering in proportion to the density of states, which in doped crystals missed measurements by more, nearly always falling short, and sometimes had the wrong sign.", "Doping only moves the Fermi level in the static crystal's bands, which is crude at 10²¹ per cm³. Phonon drag and polarons are left out, and whether the crystal can be so doped or so heated isn't calculated.", "The remaining notes are on the crystal's structure and ground state.", "Without spin–orbit coupling, a narrow gap in r²SCAN+rVV10 of a compound of Sb, Te, Hg or Tl can be too wide as well as too narrow."], "caution": "Some of these results are doubtful; see the notes after them.", "structure": {"cell": {"a": 8.308, "b": 6.221, "c": 6.029}, "sites": [["Au", "4a", 0.0042, 0.2318, 0], ["As", "4a", 0.103, 0.1261, 0.3799], ["Te", "4a", 0.1007, 0.636, 0.0986]], "relaxed_in": "r²SCAN+rVV10", "starting_structure": "a calculated one from the Alexandria database"}, "values": {"net_doping_per_cm3": [1e+18, 1e+19, 1e+20, 1e+21], "seebeck_coefficient_microvolt_per_K": {"300 K": [-426, -234, -82, -51], "600 K": [-392, -337, -171, -90], "900 K": [-91, -275, -244, -122]}, "seebeck_coefficient_with_scattering_by_density_of_states_microvolt_per_K": {"300 K": [-369, -184, -43, 7], "600 K": [-411, -266, -87, 13], "900 K": [-238, -268, -136, -3]}, "seebeck_coefficient_by_axis_microvolt_per_K": {"a": {"300 K": [-427, -234, -76, -64], "600 K": [-326, -334, -171, -104], "900 K": [34, -209, -250, -133]}, "b": {"300 K": [-423, -233, -91, -52], "600 K": [-410, -347, -182, -92], "900 K": [-161, -312, -254, -124]}, "c": {"300 K": [-427, -235, -80, -39], "600 K": [-420, -331, -162, -77], "900 K": [-142, -291, -230, -110]}}, "conductivity_over_relaxation_time_1e18_per_ohm_m_s": {"300 K": [0.099, 0.97, 8.2, 50], "600 K": [0.11, 0.82, 7.3, 46], "900 K": [0.66, 0.94, 6.0, 41]}, "conductivity_over_relaxation_time_by_axis_1e18_per_ohm_m_s": {"a": {"300 K": [0.078, 0.76, 6.3, 40], "600 K": [0.09, 0.63, 5.5, 38], "900 K": [0.64, 0.8, 4.7, 35]}, "b": {"300 K": [0.092, 0.89, 7.8, 55], "600 K": [0.1, 0.78, 7.2, 51], "900 K": [0.61, 0.92, 6.2, 45]}, "c": {"300 K": [0.13, 1.3, 11, 54], "600 K": [0.14, 1.0, 9.1, 49], "900 K": [0.74, 1.1, 7.2, 44]}}, "undoped_seebeck_coefficient_microvolt_per_K": {"300 K": -160, "600 K": -87, "900 K": -58}, "undoped_seebeck_coefficient_with_scattering_by_density_of_states_microvolt_per_K": {"300 K": -577, "600 K": -343, "900 K": -227}, "undoped_seebeck_coefficient_by_axis_microvolt_per_K": {"a": {"300 K": 26, "600 K": 64, "900 K": 70}, "b": {"300 K": null, "600 K": -124, "900 K": -131}, "c": {"300 K": -382, "600 K": -184, "900 K": -112}}, "undoped_conductivity_over_relaxation_time_1e18_per_ohm_m_s": {"300 K": 0.00016, "600 K": 0.067, "900 K": 0.65}, "undoped_conductivity_over_relaxation_time_by_axis_1e18_per_ohm_m_s": {"a": {"300 K": 0.00015, "600 K": 0.063, "900 K": 0.64}, "b": {"300 K": 0.00016, "600 K": 0.062, "900 K": 0.6}, "c": {"300 K": 0.00018, "600 K": 0.076, "900 K": 0.72}}, "undoped_carriers_of_each_sign_per_cm3": {"300 K": 970000000000000.0, "600 K": 4.9e+17, "900 K": 6e+18}, "fermi_level_above_the_conduction_band_bottom_eV": {"300 K": [-0.06, 0.01, 0.12, 0.33], "600 K": [-0.18, -0.06, 0.08, 0.31], "900 K": [-0.2, -0.15, 0.02, 0.27]}, "conductivity_mass_in_electron_masses": {"300 K": [0.28, 0.29, 0.34, 0.57], "600 K": [0.34, 0.35, 0.39, 0.61], "900 K": [0.43, 0.44, 0.47, 0.68]}, "seebeck_mass_in_electron_masses": {"300 K": [0.59, 0.6, 0.62, 1.7], "600 K": [0.69, 0.7, 0.8, 1.6], "900 K": [0.92, 0.92, 1.0, 1.5]}, "highest_power_factor_over_relaxation_time_1e10_W_per_m_K2_s": {"300 K": 13, "600 K": 37, "900 K": 61}, "doping_at_that_power_factor_per_cm3": {"300 K": 1e+21, "600 K": 1e+21, "900 K": 9e+20}, "seebeck_coefficient_at_that_power_factor_microvolt_per_K": {"300 K": -51, "600 K": -91, "900 K": -125}, "with_a_coefficient_of_at_least_100_microvolt_per_K": {"highest_power_factor_over_relaxation_time_1e10_W_per_m_K2_s": {"300 K": 6.4, "600 K": 36}, "doping_at_that_power_factor_per_cm3": {"300 K": 3e+19, "600 K": 7e+20}, "seebeck_coefficient_at_that_power_factor_microvolt_per_K": {"300 K": -148, "600 K": -101}}, "gap_of_these_bands_eV": 0.51}, "ground_state": {"method": "r²SCAN+rVV10", "program": "dft", "energy_above_hull_meV_per_atom": 33, "magnetic_order": "none"}, "notes_on_the_results": {"notes": ["The undoped crystal's own electrons and holes change the coefficient by 10 μV/K or more up to 10¹⁸ per cm³ at 600 K and up to 10¹⁹ at 900 K, and the second set's often at heavier doping and lower temperature too. Those values hang on the gap, and on giving electrons and holes the same relaxation time. r²SCAN usually makes a gap too narrow. HSE06 gives these bands a gap of 0.72 eV.", "The bands have a gap of 0.51 eV, against a gap of 0.49 eV without spin–orbit coupling.", "Within 0.3 eV of their bottom, the conduction bands have minima at a point near k = (0, 0.43, 0.35) (4 valleys), at a point near k = (0, 0.5, 0.38) (2 valleys, 0.21 eV higher), at a point near k = (0.48, 0.22, 0) (2 valleys, 0.22 eV higher) and at a point near k = (0.48, 0.22, 0) (2 valleys, 0.28 eV higher). Here k is in the reciprocal axes of the conventional cell. Valleys with a barrier of under 15 meV between them count as one. Where two bands cross, the interpolation can make the crossing look like a valley.", "The sums count the calculated bands' states within 1.2 eV of the band edges, with BoltzTraP2's limit on the Fermi function's argument (fd._FD_XMAX) set to 60. For the second set, our script finds the mean squared velocity at each energy in bins of 0.005 meV, on up to eight randomly shifted k-meshes.", "BoltzTraP2 interpolated the bands from 1,263 k-points that symmetry leaves distinct, and misses further points near the edges by about 4 meV. The crystal's lattice planes lie up to 8.3 Å apart, so each k-point near a band edge was put on a line of 12 across the zone, at right angles to those planes. As a check, the sums were repeated with lines of half as many, and with a Fourier series that is smoother from one line to the next, each time with other random shifts. That changes the given tables of Seebeck coefficients and conductivities by 4% or less, with a coefficient's size taken as at least 86 μV/K and at most 500. Any that it changes by over 5%, or doesn't give, is null, as is an axis's coefficient wherever its conductivity is. So is any mass or power factor that rests on one, or itself changes by over 10%, or whose best doping isn't settled.", "The highest power factor is sought among the dopings of 10¹⁷ to 10²¹ per cm³ that give the coefficient the carriers' own sign, and leave the Fermi level within 0.5 eV of the gap. At 300 and 600 K its coefficient is under 100 μV/K in size, so the carriers' own conduction of heat would leave a poor thermoelectric."]}, "run_times": {"this_property": ["r²SCAN single point, 2 runs (12 atoms): 16 s (36 k-points) and 33 s (108 k-points) on 4 vCPUs (AMD EPYC).", "r²SCAN single point with band energies (12 atoms, 72 k-points, bands at 109 k-points): 27 s on 16 vCPUs (AMD EPYC).", "r²SCAN single point with band energies, 2 runs (12 atoms, 72 k-points): 42 s (bands at 47 k-points) and 49 s (bands at 30 k-points) on 4 vCPUs (AMD EPYC).", "r²SCAN+SOC single point with band energies, 5 runs (12 atoms, 72 k-points): from 23 s (bands at 32 k-points) to 2.5 min (bands at 127 k-points) on 16 vCPUs, summing to 7.7 min.", "r²SCAN+SOC single point with band energies, 5 runs (12 atoms, 72 k-points): from 3.0 min to 4.4 min (both of those: bands at 160 k-points) on 16 vCPUs (Intel Xeon), summing to 18 min.", "BoltzTraP2, band interpolation and Boltzmann transport, 3 runs (12 atoms, 18 bands): from 27 s to 50 s (both of those: 1,263 irreducible k-points) on 4 vCPUs (AMD EPYC), summing to 2.1 min.", "BoltzTraP2, band interpolation and search for valleys (12 atoms, 18 bands, 468 irreducible k-points): 8 s on 4 vCPUs (Intel Xeon).", "Together these used 7.4 vCPU-hours."]}}